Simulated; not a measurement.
{"formula": "Na3Mn2PuSe6", "space_group": "C2/m", "property": "plasma frequency and Fermi velocity", "method": {"name": "r²SCAN", "program": "The DFT code and BoltzTraP2 26.3.1", "known_error": "In our tests on 28 metals, its plasma frequencies missed the measured ones by 13% in the median and were mostly too high, most of all in the magnets Fe and FeSn, at 1.7 and 2.6 times the measured."}, "notes": ["BoltzTraP2 interpolated the bands from 1590 irreducible k-points. The sums over the Fermi surface are at 300 K, without spin–orbit coupling. The plasma frequency is Drude's, unscreened. All electrons are taken to have one mean free path λ, which isn't calculated. Correlations that make electrons heavier are left out.", "In reality an actinide's 5f bands are much changed by spin–orbit coupling and by correlation, which are left out, so these figures are only a rough guide wherever those bands reach the Fermi level.", "These are the figures of the magnetic order that is given, and can change much with that order.", "The remaining notes are on the crystal's structure and ground state.", "A partly filled 5f shell has several states in r²SCAN, and a calculation can end in one that is up to 0.1 eV per atom above the lowest, with another gap and another ranking of the magnetic orders.", "r²SCAN puts the filled 5f levels of plutonium too high and the empty ones too low, which can close a gap, and then makes its magnetic order unreliable.", "Without a U, r²SCAN can turn an insulating sulfide or selenide with moments into a metal, as r²SCAN did GaV₄S₈ in our tests, though most such metals had no gap in HSE06 either.", "r²SCAN can give a metal moments that are too large, or that the real one lacks, and can choose the wrong order."], "caution": "Some of these results are doubtful; see the notes after them.", "values": {"plasma_frequency_eV": 0.94, "rms_fermi_velocity_1e5_m_per_s": 1.75, "resistivity_times_mean_free_path_1e-16_ohm_m2": 105, "lowest_plasma_frequency_eV": 0.56, "highest_plasma_frequency_eV": 1.2, "resistivity_times_mean_free_path_along_best_axis_1e-16_ohm_m2": 72.4, "resistivity_times_mean_free_path_along_worst_axis_1e-16_ohm_m2": 251, "spin_polarisation_of_current_percent": 100}, "structure": {"cell": {"a": 6.734, "b": 11.974, "c": 7.287, "beta": 107.98}, "sites": [["Na", "2a", 0, 0, 0], ["Na", "4g", 0, 0.3364, 0], ["Mn", "4h", 0, 0.1654, 0.5], ["Pu", "2d", 0, 0.5, 0.5], ["Se", "4i", 0.2271, 0, 0.7224], ["Se", "8j", 0.2526, 0.3251, 0.716]], "relaxed_in": "r²SCAN", "starting_structure": "a calculated one from the Alexandria database"}, "ground_state": {"method": "r²SCAN", "program": "dft", "energy_above_hull_meV_per_atom": 13, "magnetic_order": "ferromagnetic"}, "notes_on_the_results": {"notes": ["The plasma frequency is 1.20 eV along a, 0.96 along b and 0.56 normal to the ab plane, with a root mean square of 0.94.", "The resistivity times λ is 72.4 × 10⁻¹⁶ Ω m² along a, 92.0 along b and 251 normal to the ab plane, with a harmonic mean of 105.", "The mean plasma frequency is 0.94 eV for the majority spin and 0.00 eV for the minority spin, which add in squares. In these sums the two spins have 0.26 and 0.00 states per eV and atom. With one relaxation time, the current's spin polarisation is 100%, in favour of the majority spin.", "In this method it has few carriers, whose number rests on a slight overlap of the bands, so these figures are only rough.", "The remaining notes are on the crystal's structure and ground state.", "The ground state's moments on plutonium are the spins alone, without the orbital moments that spin–orbit coupling brings. The real moments on plutonium, and their order, may be quite different, or they may vanish."]}, "run_times": {"this_property": ["r²SCAN single point with band energies, 10 runs (12 atoms, 360 k-points, spin-polarised): from 80 s (bands at 222 k-points) to 6.9 min (bands at 530 k-points) on 16 vCPUs, summing to 36 min.", "BoltzTraP2, band interpolation and Boltzmann transport, 4 runs (12 atoms, 7 bands): from 2 s (88 irreducible k-points) to 9 s (1,590 irreducible k-points) on 4 vCPUs (AMD EPYC), summing to 16 s.", "Together these used 9.7 vCPU-hours."]}}